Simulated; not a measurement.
{"formula": "WCo", "space_group": "P6_3/mmc", "property": "relaxed structure and formation energy", "method": {"name": "r²SCAN", "program": "dft", "known_error": "On magnetic metals in our tests, it missed measured formation enthalpies by 0.08 eV per atom and volumes by 2% on average. Its competing phases and elements may have used any of our builds. Put on one zero, their energies agreed within 0.13 meV per atom in nine of ten, but about one magnetic run in fifty ended in another state."}, "notes": ["A learned potential took the relaxation's first steps, and DFT finished it. No distortion of lower symmetry was looked for, except any that an order of spins or orbitals brings, so the crystal may be unstable against one.", "The values with spin–orbit coupling rest on a further run, with no atom moved and the spins started along c. All the others leave it out.", "The hull is built from a list of measured and predicted phases of these elements, in the same method. Most of those were relaxed by a learned potential and then loosely by DFT, which in a few left the potential's cell as it was.", "In our tests the cohesive energies of 22 transition metals missed by 0.4 eV per atom on average, and a compound carries its elements' errors in proportion.", "The states at the Fermi level are averaged over about 0.1 eV.", "A label such as W1 counts that element's sites, in the structure's order.", "The formation energy is relative to bcc W and ferromagnetic fcc Co (lower in r²SCAN than its usual form).", "r²SCAN puts the magnetic metals Cr, Fe and Co too low in energy beside many of their compounds, so one that has been made can seem unstable, most of all where that element is among its competing phases. In our tests, the formation energies of CoSb, Co₂P, Zr₂Co, HfCo₂, FeGe, FeSi and Cr₃Si lay about 0.1 to 0.2 eV per atom above measured ones, but those of Pt's alloys with Cr or Fe (CrPt₃, FePt, FePt₃ and Fe₃Pt) lay about as far below."], "caution": "Some of these results are doubtful; see the notes after them.", "structure": {"cell": {"a": 4.819, "c": 7.713}, "sites": [["W", "2a", 0, 0, 0], ["W", "4f", "1/3", "2/3", 0.0741], ["Co", "6h", 0.8249, 0.6498, 0.25]], "relaxed_in": "r²SCAN", "before_relaxation": {"source": "a calculated one from the Open Quantum Materials Database", "space_group": "P6_3/mmc", "cell": {"a": 4.817, "c": 7.82}, "sites": [["W", "2a", 0, 0, 0], ["W", "4f", "1/3", "2/3", 0.076], ["Co", "6h", 0.8256, 0.6512, 0.25]]}}, "values": {"formation_energy_eV_per_atom": 0.137, "energy_above_hull_meV_per_atom": 137, "cohesive_energy_eV_per_atom": 6.21, "band_gap_eV": 0.0, "states_at_fermi_level_per_eV_per_atom": 0.53, "unenhanced_sommerfeld_coefficient_mJ_per_K2_per_mol_of_atoms": 1.26, "density_g_per_cm3": 15.59, "volume_Å3_per_atom": 12.93, "magnetic_order": "antiferromagnetic", "kind_of_order_is_decided_in_this_method": false, "net_moment_μB_per_formula_unit": 0.0, "formation_energy_with_spin_orbit_eV_per_atom": 0.147, "band_gap_with_spin_orbit_eV": 0.0, "states_at_fermi_level_with_spin_orbit_per_eV_per_atom": 0.55, "dimensions_of_bonding": 3, "is_polar": false, "nearest_neighbours_Å": {"Co–Co": 2.29, "W–Co": 2.42, "W–W": 2.71}, "neighbours": {"W1": "6 Co at 2.42 Å and 6 W at 2.84 Å [icosahedron]", "W2": "7 W (1 at 2.71, 3 at 2.84 and 3 at 3.01 Å) and 9 Co (6 at 2.77 and 3 at 2.83 Å)", "Co": "4 Co (2 at 2.29 and 2 at 2.53 Å) and 8 W (2 at 2.42, 4 at 2.77 and 2 at 2.83 Å) [icosahedron]"}, "lowest_mixture_of_other_formulas": [{"formula": "Co", "share_of_atoms": 0.5}, {"formula": "W", "share_of_atoms": 0.5}], "energy_above_that_mixture_meV_per_atom": 137}, "notes_on_the_results": {"notes": ["Another structure of this formula, one built by analogy with a form of MoCo, in space group R-3m, lies 40 meV per atom below the crystal. That structure has a formation energy of 0.098 eV per atom and 12.9 Å³ per atom, and is listed with 26 atoms in its primitive cell. On its own mesh of k-points, that structure's gap is zero in r²SCAN.", "The magnetic order is undecided, since the lowest states are too close to rank with confidence. DFT often gives a metal weak moments that the real one lacks, so this one's may not be real."]}, "run_times": {"relaxation_and_ground_state": ["The learned potential PET-OMat, first guess at the structure, which DFT may not use (12 atoms): 10 s on 4 vCPUs (AMD EPYC).", "r²SCAN single point, 15 runs (12 atoms): from 5 s (75 k-points, spin-polarised) to 3.4 min (320 k-points, spin-polarised, light settings) on 4 vCPUs, summing to 19 min.", "r²SCAN single point (24 atoms, 192 k-points, spin-polarised, light settings): 23 s on 16 vCPUs (Intel Xeon).", "r²SCAN relaxation, 2 runs (12 atoms, 320 k-points): 11 s (7 steps) and 47 s (spin-polarised, 6 steps) on 16 vCPUs (Intel Xeon).", "r²SCAN relaxation, 3 runs (12 atoms, 320 k-points): from 13 s (7 steps) to 63 s (spin-polarised, 6 steps) on 4 vCPUs, summing to 2.2 min.", "r²SCAN single point (24 atoms, 160 k-points, spin-polarised, light settings): 1.8 min on 4 vCPUs (Intel Xeon 6975P-C).", "r²SCAN single point, 2 runs (spin-polarised, light settings): 63 s (12 atoms, 320 k-points) and 2.7 min (24 atoms, 160 k-points) on 16 vCPUs (AMD EPYC).", "r²SCAN single point with band energies (12 atoms, 700 k-points, bands at 138 k-points, spin-polarised): 94 s on 4 vCPUs (Intel Xeon 6975P-C).", "r²SCAN single point with density of states (12 atoms, 144 k-points, 1,152-point k-mesh for the density of states, spin-polarised): 33 s on 4 vCPUs (AMD EPYC 9R45).", "r²SCAN+SOC single point with density of states (12 atoms, 144 k-points, 1,152-point k-mesh for the density of states): 30 min on 4 vCPUs (Intel Xeon 6975P-C).", "Together these used 5.0 vCPU-hours."]}}